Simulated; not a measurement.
{"material": "amorphous SiO₂/largely crystalline HfO₂ with an oxide layer of 75% Sc and 25% Nb", "family": "dipole layers between amorphous silica and largely crystalline hafnia", "design": {"dopant": "Sc", "codopant": "Nb", "share": 25}, "added_cations_1e14_per_cm2": {"Nb": 1.81, "Sc": 5.44}, "method": "Learned potentials made this structure. NEP89 quenched the two films, and PET-MAD relaxed them, and then, with every mass set to 25 u, melted the middle of the stack at 5000 K, held it at 3200 K for 4.5 ps, cooled it to 1400 K in 9 ps and then to 100 K, and relaxed it. r²SCAN at 500 eV (PAW, Γ point, dipole correction) then relaxed it for up to 12 steps, towards 0.12 eV/Å. Atoms tagged 0 stayed where the potentials put them, and those tagged 2 moved as one body. The undoped stacks' and crystalline oxides' values were calculated beforehand in the DFT code, with the same PAW files. A threshold shift is the vacuum step of a blank, which is the same stack with a layer of HfO₂, less this stack's.", "check_against_measurements": "This method missed its check: for six elements, differences between mean shifts were 0.32 V off, where 0.25 was allowed and predicting no change gives 0.44. That supports a large change's direction, and not its size. The other quantities are unchecked. No measured shift was compared for Nb. Measured with Sc alone, in other stacks: −0.05 V for a whole film of its oxide, with fixed charge taken out (Adachi et al., ECS Transactions 11(4), 157, 2007).", "limits": "There is no silicon channel, gate metal or fixed charge, and the layer was put at the interface by hand. The potentials have no explicit long-range electrostatics. PET-MAD's energies favour large dipoles more than r²SCAN's do, so it probably exaggerates differences between layers. The slab's free faces can set its gap. The melt's height is fixed by an assumed volume for each oxide, which the added thickness mostly repeats.", "note": "This is one small glass. Its step scatters from glass to glass by 0.6 to 1.2 V, depending on the layer, so only the mean of many is a prediction. A state's shares are as the DFT code divides it among the atoms, and another division would give other shares.", "zero_of_the_shifts": "The blank only adds HfO₂ to HfO₂, which should shift nothing, yet its vacuum step lies 0.26 ± 0.05 V from that of the stack with no layer, for an unknown cause. So the zero of these shifts is unsure by about that much, and those from the blank were mostly more negative than the measured ones. This layer's mean shift is negative from the blank and positive from the stack with no layer, so the calculation doesn't show which way it moves a threshold.", "threshold_shift_of_all_cells_V": {"mean": -0.209, "standard_error": 0.058, "cells": 128, "mean_from_the_stack_with_no_layer": 0.055}, "r2SCAN": {"vacuum_step_hafnia_less_silica_eV": -0.572, "slab_gap_eV": 3.473, "highest_filled_state_shares": {"Si": 0.0, "O": 0.95, "Hf": 0.05, "Sc": 0.0, "Nb": 0.0}, "lowest_empty_state_shares": {"Si": 0.01, "O": 0.32, "Hf": 0.03, "Sc": 0.09, "Nb": 0.54}, "threshold_shift_V": -0.279, "largest_force_left_eV_per_angstrom": 0.106, "dopants": {"Nb": {"effective_coordination_number": 4.88, "oxygen_bond_angstrom": 1.937, "share_of_its_oxygens_on_Si": 0.18, "share_of_its_oxygens_on_Hf": 0.55}, "Sc": {"effective_coordination_number": 4.66, "oxygen_bond_angstrom": 2.058, "share_of_its_oxygens_on_Si": 0.12, "share_of_its_oxygens_on_Hf": 0.81}}, "Si_O_Si_bridges": 46, "oxygens_on_one_Si": 4, "O_O_bonds": 0}, "structure_from_the_learned_potentials": {"cell_angstrom": [10.5, 10.5, 29.0], "elements": "Si O Si O O O O O O Si O O O O Si Si O Si O Si O O O O Si O Si Si O O Si O O Si Si Si O O O Si O Si O O O Si Si Si Si O O O O O O O O O O O Si Si O O Si O O Si O O O O O O O Hf Hf O O Hf O O O Hf O O Hf O Hf O O Hf O Hf O O Hf Hf O O Hf O O Hf O O O O Hf Hf Hf O O O O O Hf O Hf O O O O O O O O Hf Hf O O O Hf Hf Hf O O O O O O Hf Hf O Sc O O O O Sc O O O O O Sc Sc Sc O O O Sc Nb Nb O O", "tags": "0001010000110101000111100111100111110110010100100001100100011101111000111121211111212121212121111122121121212222111221222221121112212212122212221111111111111111111111", "positions_angstrom": [[9.522, 5.212, 6.407], [1.116, 10.161, 7.617], [8.882, 2.516, 6.4], [2.933, 7.977, 12.059], [2.77, 6.05, 5.574], [8.042, 2.836, 12.424], [8.828, 3.955, 5.623], [6.67, 3.954, 8.973], [2.35, 8.626, 5.692], [1.227, 9.735, 6.028], [0.387, 7.757, 12.463], [9.0, 5.94, 12.73], [7.623, 1.512, 6.133], [4.552, 8.322, 10.055], [9.323, 7.994, 6.346], [3.345, 4.442, 9.176], [2.025, 3.406, 5.312], [4.542, 7.228, 8.857], [2.175, 1.933, 7.362], [2.698, 0.648, 11.265], [8.583, 1.478, 10.376], [0.191, 1.321, 9.081], [2.564, 2.144, 11.814], [5.944, 7.46, 8.039], [6.15, 8.318, 6.659], [4.036, 10.359, 11.728], [9.277, 7.326, 12.057], [10.114, 8.125, 9.419], [2.756, 0.66, 9.638], [8.635, 5.38, 7.774], [1.447, 2.0, 5.905], [6.906, 0.362, 12.602], [6.007, 2.162, 10.919], [6.963, 9.308, 13.06], [9.072, 2.83, 11.168], [1.611, 3.469, 11.606], [1.71, 0.561, 5.184], [4.236, 3.133, 9.383], [5.652, 8.485, 12.48], [3.375, 7.465, 6.143], [9.518, 6.581, 5.564], [6.624, 1.971, 12.418], [7.717, 8.217, 6.239], [4.224, 5.78, 9.52], [3.365, 7.484, 7.768], [2.111, 4.739, 6.288], [1.452, 8.538, 11.504], [8.258, 4.146, 8.75], [6.875, 0.624, 7.299], [3.033, 4.495, 7.584], [9.944, 7.774, 7.852], [5.648, 2.546, 13.545], [0.12, 2.815, 11.595], [5.924, 9.937, 6.751], [8.842, 2.826, 7.998], [9.64, 9.595, 9.866], [4.935, 7.755, 5.687], [0.576, 4.932, 6.786], [10.242, 9.147, 5.658], [1.176, 8.071, 9.968], [9.245, 0.524, 9.254], [5.765, 2.667, 9.416], [5.98, 1.523, 8.291], [9.276, 7.168, 10.425], [4.357, 8.77, 11.587], [8.93, 4.139, 10.209], [8.291, 8.541, 12.532], [1.67, 0.915, 8.515], [10.326, 1.927, 6.028], [8.086, 10.448, 8.144], [2.092, 4.253, 10.232], [1.6, 4.443, 12.899], [8.072, 1.314, 15.215], [2.503, 10.132, 16.583], [1.467, 4.648, 23.811], [0.191, 7.383, 16.203], [8.472, 6.093, 22.281], [8.779, 6.735, 15.693], [8.874, 3.295, 18.763], [10.422, 7.398, 19.513], [1.201, 3.441, 19.528], [0.916, 5.728, 15.138], [6.715, 2.257, 21.805], [10.2, 2.052, 19.589], [1.46, 2.205, 23.748], [4.833, 1.042, 16.051], [3.216, 3.5, 23.387], [1.566, 6.192, 20.028], [6.717, 3.507, 23.392], [3.066, 1.367, 18.173], [4.97, 9.899, 23.808], [1.694, 10.09, 18.549], [10.214, 7.5, 21.79], [3.148, 7.481, 19.724], [0.046, 0.771, 17.947], [1.26, 8.835, 20.078], [1.009, 3.695, 14.859], [9.808, 0.488, 16.018], [6.72, 10.227, 21.994], [8.473, 9.905, 23.805], [6.903, 2.271, 19.575], [3.22, 4.971, 21.996], [10.229, 9.191, 15.482], [5.125, 5.344, 18.241], [10.217, 10.226, 21.984], [4.988, 1.393, 20.028], [3.215, 2.25, 21.8], [10.434, 5.728, 17.929], [4.97, 0.842, 22.285], [10.22, 8.754, 23.374], [1.468, 0.839, 22.273], [10.209, 2.254, 21.794], [1.329, 8.097, 17.776], [0.903, 1.524, 15.222], [3.648, 4.125, 18.975], [8.468, 2.212, 23.757], [4.97, 6.09, 22.284], [6.55, 1.298, 17.889], [3.222, 8.752, 23.378], [6.73, 7.505, 21.799], [3.224, 7.499, 21.795], [3.222, 10.223, 21.987], [4.964, 4.651, 23.816], [3.614, 9.256, 18.893], [8.764, 6.154, 20.1], [1.47, 7.457, 23.743], [8.469, 1.112, 20.173], [2.792, 1.651, 16.104], [8.419, 5.277, 18.428], [8.48, 7.461, 23.756], [6.719, 4.978, 22.002], [9.182, 7.9, 18.009], [8.468, 0.846, 22.279], [1.469, 6.085, 22.277], [3.029, 2.506, 19.805], [4.963, 2.208, 23.761], [6.585, 4.195, 19.113], [4.975, 7.458, 23.754], [8.469, 4.656, 23.812], [10.219, 4.972, 21.991], [4.79, 6.382, 20.076], [6.725, 8.755, 23.384], [10.216, 3.501, 23.383], [1.471, 9.899, 23.798], [1.779, 4.849, 18.199], [4.864, 4.251, 16.508], [1.802, 3.47, 16.748], [1.493, 0.986, 20.161], [6.559, 4.9, 14.482], [4.826, 0.242, 18.159], [1.472, 10.146, 11.691], [6.859, 9.29, 14.688], [5.551, 9.159, 16.966], [9.604, 3.682, 15.056], [6.834, 6.326, 17.637], [2.23, 6.454, 13.723], [7.576, 8.043, 16.743], [3.412, 8.346, 16.62], [3.931, 5.531, 13.983], [8.09, 10.023, 16.948], [3.462, 6.573, 17.816], [8.487, 5.156, 14.432], [6.676, 0.36, 15.966], [4.904, 4.091, 14.638], [2.279, 7.785, 15.158], [3.176, 2.911, 14.628]]}, "structure_after_r2SCAN": {"cell_angstrom": [10.5, 10.5, 29.0], "elements": "Si O Si O O O O O O Si O O O O Si Si O Si O Si O O O O Si O Si Si O O Si O O Si Si Si O O O Si O Si O O O Si Si Si Si O O O O O O O O O O O Si Si O O Si O O Si O O O O O O O Hf Hf O O Hf O O O Hf O O Hf O Hf O O Hf O Hf O O Hf Hf O O Hf O O Hf O O O O Hf Hf Hf O O O O O Hf O Hf O O O O O O O O Hf Hf O O O Hf Hf Hf O O O O O O Hf Hf O Sc O O O O Sc O O O O O Sc Sc Sc O O O Sc Nb Nb O O", "tags": "0001010000110101000111100111100111110110010100100001100100011101111000111121211111212121212121111122121121212222111221222221121112212212122212221111111111111111111111", "positions_angstrom": [[9.522, 5.212, 6.407], [1.116, 10.161, 7.617], [8.882, 2.516, 6.4], [2.988, 7.942, 12.038], [2.77, 6.05, 5.574], [8.11, 2.776, 12.412], [8.828, 3.955, 5.623], [6.67, 3.954, 8.973], [2.35, 8.626, 5.692], [1.227, 9.735, 6.028], [0.44, 7.71, 12.438], [9.137, 5.829, 12.707], [7.623, 1.512, 6.133], [4.568, 8.336, 10.03], [9.323, 7.994, 6.346], [3.36, 4.436, 9.169], [2.025, 3.406, 5.312], [4.542, 7.228, 8.857], [2.175, 1.933, 7.362], [2.731, 0.607, 11.241], [8.602, 1.462, 10.356], [0.194, 1.302, 9.083], [2.602, 2.108, 11.763], [5.944, 7.46, 8.039], [6.15, 8.318, 6.659], [4.077, 10.339, 11.709], [9.363, 7.22, 12.027], [10.157, 8.1, 9.418], [2.77, 0.618, 9.613], [8.635, 5.38, 7.774], [1.447, 2.0, 5.905], [7.018, 0.271, 12.511], [6.046, 2.131, 10.914], [7.046, 9.222, 12.99], [9.114, 2.806, 11.144], [1.654, 3.43, 11.566], [1.71, 0.561, 5.184], [4.253, 3.133, 9.396], [5.692, 8.444, 12.447], [3.375, 7.465, 6.143], [9.518, 6.581, 5.564], [6.715, 1.88, 12.386], [7.717, 8.217, 6.239], [4.225, 5.781, 9.521], [3.365, 7.484, 7.768], [2.111, 4.739, 6.288], [1.503, 8.499, 11.502], [8.258, 4.146, 8.75], [6.875, 0.624, 7.299], [3.033, 4.495, 7.584], [9.944, 7.774, 7.852], [5.768, 2.4, 13.554], [0.163, 2.788, 11.553], [5.924, 9.937, 6.751], [8.842, 2.826, 7.998], [9.646, 9.559, 9.863], [4.935, 7.755, 5.687], [0.576, 4.932, 6.786], [10.242, 9.147, 5.658], [1.226, 8.076, 9.951], [9.253, 0.489, 9.254], [5.781, 2.66, 9.426], [5.98, 1.523, 8.291], [9.367, 7.082, 10.393], [4.395, 8.752, 11.571], [8.942, 4.121, 10.202], [8.335, 8.416, 12.438], [1.67, 0.915, 8.515], [10.326, 1.927, 6.028], [8.086, 10.448, 8.144], [2.095, 4.236, 10.198], [1.699, 4.364, 12.873], [8.287, 1.126, 15.111], [2.75, 9.958, 16.527], [1.729, 4.427, 23.753], [0.394, 7.214, 16.181], [8.734, 5.872, 22.223], [8.969, 6.583, 15.669], [9.123, 3.095, 18.71], [10.665, 7.196, 19.477], [1.454, 3.241, 19.484], [1.09, 5.568, 15.116], [6.977, 2.037, 21.747], [10.448, 1.852, 19.53], [1.722, 1.984, 23.69], [5.048, 0.881, 16.009], [3.478, 3.28, 23.329], [1.824, 5.998, 19.971], [6.979, 3.286, 23.334], [3.294, 1.199, 18.11], [5.232, 9.678, 23.75], [1.92, 9.905, 18.489], [10.476, 7.279, 21.732], [3.39, 7.311, 19.675], [0.28, 0.586, 17.883], [1.519, 8.636, 20.028], [1.183, 3.535, 14.844], [10.011, 0.318, 15.948], [6.982, 10.006, 21.936], [8.735, 9.684, 23.747], [7.157, 2.063, 19.52], [3.482, 4.75, 21.938], [10.448, 9.029, 15.444], [5.37, 5.165, 18.232], [10.479, 10.006, 21.926], [5.239, 1.187, 19.965], [3.477, 2.029, 21.742], [10.67, 5.564, 17.883], [5.232, 0.621, 22.227], [10.482, 8.533, 23.316], [1.73, 0.618, 22.215], [10.471, 2.033, 21.736], [1.573, 7.922, 17.725], [1.111, 1.365, 15.175], [3.892, 3.932, 18.926], [8.73, 1.991, 23.699], [5.232, 5.869, 22.226], [6.786, 1.128, 17.822], [3.483, 8.532, 23.32], [6.992, 7.285, 21.741], [3.486, 7.278, 21.737], [3.484, 10.002, 21.929], [5.226, 4.43, 23.758], [3.848, 9.078, 18.826], [9.02, 5.933, 20.047], [1.732, 7.236, 23.685], [8.724, 0.907, 20.113], [3.006, 1.492, 16.047], [8.66, 5.07, 18.375], [8.742, 7.241, 23.698], [6.981, 4.757, 21.944], [9.426, 7.741, 17.981], [8.73, 0.625, 22.221], [1.731, 5.864, 22.219], [3.275, 2.309, 19.754], [5.225, 1.987, 23.703], [6.832, 3.987, 19.051], [5.237, 7.237, 23.696], [8.731, 4.435, 23.754], [10.481, 4.751, 21.933], [5.039, 6.192, 20.028], [6.987, 8.534, 23.326], [10.477, 3.281, 23.325], [1.733, 9.678, 23.74], [2.021, 4.663, 18.169], [5.059, 4.12, 16.459], [1.997, 3.295, 16.715], [1.745, 0.78, 20.101], [6.722, 4.778, 14.411], [5.05, 0.07, 18.097], [1.515, 10.108, 11.693], [6.997, 9.17, 14.605], [5.807, 9.0, 16.924], [9.773, 3.521, 15.016], [7.071, 6.148, 17.624], [2.38, 6.312, 13.69], [7.796, 7.879, 16.767], [3.627, 8.165, 16.567], [4.089, 5.424, 13.933], [8.322, 9.87, 16.887], [3.708, 6.404, 17.778], [8.652, 5.007, 14.411], [6.894, 0.204, 15.913], [5.062, 3.981, 14.601], [2.452, 7.624, 15.126], [3.337, 2.798, 14.582]]}, "run_times": ["melt and quench of 2 cells with the learned potential PET-MAD, 64 runs (166 atoms): 2,977 to 4,756 s each on 4 vCPUs (AMD EPYC, Intel Xeon).", "r²SCAN relaxation, 128 runs (166 atoms): 106 to 1,069 s each on 16 vCPUs (AMD EPYC, Intel Xeon).", "HSE06 single point, 4 runs (166 atoms): 467 to 502 s each on 16 vCPUs (AMD EPYC)."]}